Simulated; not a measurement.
{"formula": "AgHf4S8", "space_group": "R-3m", "property": "optical response and colour of a metal", "method": {"name": "r²SCAN", "program": "dft", "known_error": "In our tests on 21 metals, its reflectance near 633 nm missed the measured one by 4 percentage points in the median, but by 19 to 28 in copper, TiN and AuAl₂, and in an earlier test by 38 in VN."}, "notes": ["The spectrum is that of independent particles, without local fields or spin–orbit coupling. The free electrons' damping isn't calculated, but taken as 0.1 eV. The transitions between bands are smeared by 0.1 eV, and their lifetimes, which would smooth peaks and dips, are left out.", "A reflectance is a flat surface's at normal incidence, and the colour is that of its mirror reflection in daylight. They and ε are means over polarisations. The film is free-standing and has that mean ε, and the sunlight is AM1.5G. The sphere is far smaller than the wavelength, and a value for a range is a mean over photon energy.", "The lowest plasmon is taken as the first energy at which ε₁ rises through zero with an ε₂ under 2, or under 5 if that zero is sharp. The strongest peak of energy loss can lie far higher."], "structure": {"cell": {"a": 7.255, "c": 19.617}, "sites": [["Ag", "3a", 0, 0, 0], ["Hf", "3b", 0, 0, 0.5], ["Hf", "9d", 0.5, 0, 0.5], ["S", "6c", 0, 0, 0.2406], ["S", "18h", 0.1661, 0.8339, 0.5749]], "relaxed_in": "r²SCAN", "starting_structure": "a calculated one from the Alexandria database"}, "values": {"unscreened_plasma_energy_of_free_electrons_eV": 2.26, "least_unscreened_plasma_energy_over_polarisations_eV": 0.77, "polarisation_of_plasmon_and_onset": "across c", "lowest_plasmon_eV": 1.01, "interband_onset_eV": null, "width_of_clear_window_above_plasmon_eV": 1.24, "reflectance_percent": {"450 nm": 34, "550 nm": 28, "633 nm": 23, "650 nm": 23}, "permittivity_at_633_nm": {"ε1": 8.3, "ε2": 0.3}, "interband_ε2": {"0.5 eV": 0.63, "0.75 eV": 0.24, "1 eV": 0.07, "1.25 eV": 0.07, "1.5 eV": 0.12, "2 eV": 0.29, "3 eV": 8.3, "5 eV": 5.0}, "colour_CIELAB": {"L*": 60, "a*": -4, "b*": -8, "C*": 9}, "sunlight_absorbed_by_an_opaque_piece_percent": 73, "daylight_through_a_10_nm_film_percent": 70, "width_of_hyperbolic_range_eV": 0.53, "absorption_of_a_small_sphere_in_water_um2_per_um3": {"400 to 700 nm": 5.2, "700 to 1350 nm": 1.8}, "mean_interband_ε2_from_800_to_2500_nm": 0.17}, "ground_state": {"method": "r²SCAN", "program": "dft", "energy_above_hull_meV_per_atom": 74, "magnetic_order": "none"}, "notes_on_the_results": {"notes": ["The free electrons' plasma energy is 2.26 eV (2.7 across c and 0.8 along c). The plasmon is given for light polarised across c, where the crystal conducts best. With the transitions between bands, the lowest plasmon lies at 1.01 eV, where that polarisation's ε₁ rises through zero and ε₂, with the free electrons' part, is 0.78. By axis, the lowest plasmons are: 1.01 eV across c and none under 8 eV (a zero at 0.34 eV is too damped) along c.", "Up to 8 eV, the mean ε₂ of the transitions between bands has local peaks of 8.3 at 3.0 eV and 9.3 at 6.1 eV. For light polarised across c, the ε₂ of the transitions between bands is already over 1 at 0.3 eV, the lowest energy that is looked at, so no onset is given. But it falls under 1 higher up. Counting only energies below 5 eV, it stays there longest from 0.45 eV, and that stretch ends at 2.25 eV. It stays under 1 from the plasmon up to 2.25 eV, which is a clear window of 1.24 eV.", "Between 0.5 and 5 eV, a small sphere of it in water absorbs with its most prominent peak at 0.85 eV, where its cross-section for each volume is 43 μm² per μm³ and ε is −3.5 + 1.4i for the polarisation that absorbs most. The sphere's plasmon needs ε₁ near −3.5 and a small ε₂.", "From 0.42 eV to 0.95 eV the crystal is hyperbolic: ε₁ is negative for one polarisation and positive for another, and in both larger in size than ε₂. The loss matters least at 0.57 eV, where ε is −18 + 4.3i across c and 4.0 + 0.64i along c. Its lower end is set by the positive ε₁, and just beyond it ε is 1.8 + 1.9i along c. Its upper end is set by the negative ε₁, and just beyond it ε is −0.93 + 0.94i across c.", "The remaining notes are on the crystal's structure and ground state.", "The ground state's Fermi level lies about 0.4 eV above a gap of about 1.2 eV, with 1 electron between them for every 13 atoms."]}, "run_times": {"this_property": ["r²SCAN single point with independent-particle optics (13 atoms, 6×6×6 k-mesh, 192 bands, k·p interpolation between the k-points): 2.7 min on 4 vCPUs (Intel Xeon)."]}}